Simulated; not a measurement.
{"formula": "CaZnOSe", "space_group": "Pnma", "property": "orbital make-up of the electronic states", "method": {"name": "r²SCAN, with Löwdin's projections of the states", "program": "our DFT code", "known_error": "In our tests on 61 crystals, our DFT code and VASP agreed within 0.05 eV on a centre and 1 point on a share nine times in ten, but another choice of orbitals often changes a share by 10 to 60% of itself, and typically moves a centre by 0.1 eV, or by 0.3 for an early metal's d and 0.7 for a metal's p."}, "notes": ["Our DFT code projects the states on free atoms' orbitals, made orthogonal by Löwdin's method, and our own script averages over energy, so counts and shares are approximate.", "A shell's centre is the mean energy of the middle 80% of its filled states, over all its element's atoms, and its marks are the means around their 10% and 90% points. Its count includes its share of the bonds, so a formally empty shell has one too.", "What a shell has below the lowest energy that is counted, as in the 2s bands of N, O and F, is left out, so its count can be short.", "In our tests against measurement (in arXiv:1505.05245 and arXiv:2007.11150), r²SCAN put the d states of Zn and Cd 1.6 to 3.2 eV too high.", "Energies are from the valence-band top, and states are counted down to −12 eV, or −17 for Zn 3d. A shell may have gaps between its marks, so its centre is a mean and needn't be a level. Weight in a distant band can pull a mark far out, and the centre too.", "The shares of the highest filled and the lowest empty state are means over any states that are degenerate with them. Those within 0.3 eV can differ, since a flatter band nearby can outweigh that state.", "The empty d shell of Ca is projected on for the shares, and not for the counts.", "The d shell of Ca is wide enough to take in part of the neighbours' states, so its weight in the filled states can be too high.", "These states are calculated without spin–orbit coupling, which would split Se 4p.", "The remaining notes are on the crystal's structure and ground state.", "The gap in r²SCAN is typically 20 to 30% too narrow, by our tests."], "caution": "Some of these results are doubtful; see the notes after them.", "structure": {"cell": {"a": 5.887, "b": 3.872, "c": 13.339}, "sites": [["Ca", "4c", 0.2426, 0.25, 0.0961], ["Zn", "4c", 0.1456, 0.25, 0.8081], ["O", "4c", 0.3106, 0.25, 0.6839], ["Se", "4c", 0.2397, 0.25, 0.4141]], "relaxed_in": "r²SCAN", "starting_structure": "a calculated one from the Open Quantum Materials Database"}, "values": {"filled_shells": {"Zn 3d": {"electrons_per_atom": 9.9, "centre_eV": -5.76, "lower_mark_eV": -6.2, "upper_mark_eV": -4.3}, "O 2p": {"electrons_per_atom": 5.4, "centre_eV": -2.74, "lower_mark_eV": -5.6, "upper_mark_eV": -1.2}, "Se 4p": {"electrons_per_atom": 5.3, "centre_eV": -1.85, "lower_mark_eV": -4.2, "upper_mark_eV": -0.7}}, "shares_within_0.3_eV_of_the_valence_band_top_percent": {"Se 4p": 79, "O 2p": 11, "Zn 3d": 6, "Ca 3d": 2, "the rest": 2}, "shares_within_0.3_eV_of_the_conduction_band_bottom_percent": {"Se 4p": 7, "O 2p": 4, "Ca 3d": 2, "the rest": 87}, "shares_of_the_highest_filled_state_percent": {"Se 4p": 82, "O 2p": 11, "Zn 3d": 5, "the rest": 1}, "shares_of_the_lowest_empty_state_percent": {"Se 4p": 3, "O 2p": 3, "Ca 3d": 2, "the rest": 92}}, "ground_state": {"method": "r²SCAN", "program": "our DFT code", "energy_above_hull_meV_per_atom": 36, "magnetic_order": "none"}, "notes_on_the_results": {"notes": ["The rest of the states lies in shells that aren't named, such as most elements' outer s, or in no orbital, as between the atoms. At the conduction-band bottom it is so large that the named shells are a poor description. Most metals' empty p shells aren't projected on, so their neighbours' counts and shares take in part of that weight."]}, "run_times": {"this_property": ["Our DFT code, r²SCAN single point with density of states, 2 runs (16 atoms, 105 k-points, 700-point k-mesh for the density of states): 20 to 48 s each on 16 vCPUs.", "Of these, the runs added for the analysis of the shells (methods run: r²SCAN) used 5.3 vCPU-minutes.", "Of these, the runs added for the analysis of the band edges (methods run: r²SCAN) used 13 vCPU-minutes.", "A calculation may also rest on runs that weren't added for it."]}}